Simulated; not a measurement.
{"formula": "SrZrO3", "space_group": "P4mm", "property": "refractive index and optical absorption", "method": {"name": "r²SCAN by independent particles, moved to HSE06's gap, without excitons, local fields, phonons or spin–orbit coupling", "program": "dft", "known_error": "In our tests on 54 crystals with direct gaps over 1.2 eV, it missed the refractive index measured below the gap by 3% on average, while Abbe numbers were about a quarter too high, and absorption near the edge was often only half the measured."}, "notes": ["The remaining notes are on the crystal's structure and ground state.", "The gap in r²SCAN is typically 20 to 30% too narrow, by our tests."], "structure": {"cell": {"a": 4.138, "c": 4.184}, "sites": [["Sr", "1a", 0, 0, 0], ["Zr", "1b", 0.5, 0.5, 0.4603], ["O", "1b", 0.5, 0.5, 0.9435], ["O", "2c", 0.5, 0, 0.4211]], "relaxed_in": "r²SCAN", "starting_structure": "a calculated one from the Materials Project"}, "values": {"refractive_index_at_long_wavelengths": 1.96, "electronic_permittivity": 3.85, "refractive_index_at_589_nm": 2.0, "refractive_index_at_589_nm_by_polarisation": {"across c": 2.0, "along c": 1.99}, "birefringence_at_long_wavelengths": 0.003, "birefringence_at_589_nm": 0.003, "abbe_number": 39, "onset_of_direct_absorption_at_1_per_μm_eV": 5.47, "onset_above_band_gap_eV": 0.56, "onset_of_direct_absorption_at_10_per_μm_eV": 6.02, "direct_absorption_at_589_nm_per_μm": 0, "efficiency_of_an_ideal_solar_cell_0.5_μm_thick_by_direct_absorption_percent": 0.0}, "ground_state": {"method": "r²SCAN", "program": "dft", "energy_above_hull_meV_per_atom": 49, "magnetic_order": "none"}, "notes_on_the_results": {"notes": ["Every transition is moved up by 1.06 eV, which makes the least direct gap 5.31 eV, as in HSE06. The band gap in HSE06 is 4.90 eV, and without phonons nothing is absorbed between the two.", "The transition across r²SCAN's least direct gap, at Γ, is forbidden or nearly so: its Kane energy 2|p|²/m is under 0.01 eV. The first transition at that point whose mean Kane energy is 1 eV or more lies 0.11 eV higher.", "Some polarisation reaches 1 per μm at 5.44 eV, and at 5.74 eV all of them do, a spread of 0.30 eV. By axis, it is first reached at 5.44 eV across c and 5.74 eV along c.", "Up to 12 eV, the mean ε₂, smoothed by 0.1 eV, has peaks of 8.3 at 8.0 eV and 5.0 at 11.2 eV.", "The onsets share the error of HSE06's gap. In our tests on crystals other than halides to which it gave 4 to 6 eV, HSE06 missed 14 measured band gaps by 0.4 eV on average, nearly always too narrow, and 28 edges of absorption by as much, either way.", "The remaining notes are on the crystal's structure and ground state.", "The crystal lies 49 meV per atom above another structure of this formula, a measured one (COD 1528398) in space group Pnma."]}, "run_times": {"this_property": ["HSE06 single point with band energies (5 atoms, 5×5×5 k-mesh, bands at 6 k-points): 9 s on 16 vCPUs (AMD EPYC).", "r²SCAN single point with independent-particle optics (5 atoms, 250 k-points, 47 bands, k·p interpolation between the k-points): 20 s on 4 vCPUs (AMD EPYC).", "r²SCAN single point with independent-particle optics (5 atoms, 250 k-points, 1 k-point for the optics, 20 empty bands): 7 s on 4 vCPUs (AMD EPYC).", "Together these used 4.2 vCPU-minutes."]}}